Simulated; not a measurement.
{"material": "amorphous Zn₅₀Ge₂₆Si₂₄ oxide", "nominal_atomic_percent": {"Ge": 10.4, "O": 60.0, "Si": 9.6, "Zn": 20.0}, "how_its_cells_were_made": "The learned potential PET-MAD-S 1.6 cooled 6 melts of about 100 atoms (starting temperature 3600 to 4100 K) at 80 to 89 K/ps, with its pressure corrected to DFT's, to 45% of their starting temperature, and then to 300 K in a few ps. VASP, in r²SCAN+rVV10 without spin, then relaxed each glass's atoms and volume at 0 K. Springs kept the hot anions from pairing. So fast a quench leaves more disorder than a real glass has, and the composition may really crystallise or unmix.", "cell": "Number 4 of 6. One cell's values scatter about the glass's.", "atoms_in_the_cell": {"Ge": 11, "O": 60, "Si": 9, "Zn": 20}, "structure": {"method": "A learned potential's quench, last relaxed in r²SCAN+rVV10 by our DFT code.", "cubic_cell_side_angstrom": 10.799, "positions_angstrom": {"Ge": [[9.57, 5.33, 3.33], [10.37, 1.58, 6.67], [7.58, 7.26, 7.68], [4.5, 5.28, 1.29], [5.1, 2.06, 4.15], [10.69, 7.75, 7.89], [9.9, 9.42, 5.36], [5.73, 9.74, 7.77], [0.48, 10.7, 8.79], [7.67, 1.19, 2.48], [8.12, 3.04, 7.57]], "O": [[2.68, 10.39, 4.87], [0.87, 6.29, 7.99], [10.24, 8.41, 9.55], [0.47, 5.75, 2.65], [8.99, 4.53, 1.82], [9.72, 0.49, 9.24], [4.33, 6.13, 3.08], [3.36, 7.72, 8.84], [7.61, 9.03, 7.67], [6.88, 10.5, 2.01], [4.89, 3.9, 10.71], [3.99, 2.83, 8.4], [3.05, 7.81, 6.11], [10.67, 5.0, 10.51], [9.18, 6.6, 8.08], [6.92, 2.32, 8.59], [9.8, 10.64, 6.59], [3.32, 1.79, 10.8], [1.58, 10.56, 10.13], [9.34, 1.53, 2.98], [4.73, 2.45, 5.78], [4.24, 9.26, 0.1], [1.09, 2.59, 2.72], [6.44, 6.61, 8.78], [4.48, 6.61, 0.11], [10.24, 7.92, 6.15], [6.81, 1.51, 4.06], [1.0, 1.22, 7.67], [2.9, 4.61, 1.63], [7.4, 4.44, 6.84], [4.28, 1.03, 3.02], [2.36, 4.24, 9.88], [1.9, 10.54, 2.22], [2.12, 8.22, 3.35], [10.19, 3.91, 4.2], [9.15, 7.02, 3.57], [7.44, 6.83, 5.91], [9.87, 3.24, 7.82], [3.02, 4.49, 4.8], [3.98, 10.43, 7.97], [0.28, 1.73, 5.07], [1.0, 9.26, 7.79], [7.77, 4.85, 4.13], [8.1, 4.4, 10.13], [7.12, 2.43, 1.4], [5.46, 5.27, 5.33], [7.99, 9.03, 10.72], [0.18, 9.67, 4.0], [6.21, 10.51, 9.32], [8.76, 6.67, 0.36], [8.33, 9.61, 4.62], [8.57, 1.94, 6.25], [2.07, 7.55, 0.32], [5.11, 3.65, 3.31], [10.34, 8.6, 1.31], [5.33, 8.14, 7.11], [3.93, 5.69, 7.48], [5.56, 8.53, 3.86], [6.26, 5.46, 1.44], [6.04, 0.15, 6.53]], "Si": [[7.08, 5.29, 5.52], [1.81, 9.8, 3.68], [3.97, 7.3, 7.34], [10.57, 2.39, 3.67], [4.42, 4.92, 4.13], [3.59, 3.18, 9.95], [9.35, 8.19, 0.11], [9.19, 5.08, 0.3], [3.54, 7.85, 10.48]], "Zn": [[0.18, 7.71, 2.96], [3.86, 3.95, 6.69], [3.48, 0.06, 9.8], [6.74, 6.08, 10.49], [2.47, 5.7, 8.76], [1.24, 9.35, 0.78], [7.66, 0.33, 5.61], [1.45, 5.59, 0.7], [2.52, 1.52, 1.8], [6.21, 9.7, 0.31], [3.8, 7.79, 4.25], [1.75, 4.4, 3.3], [5.23, 10.18, 3.18], [6.69, 3.04, 10.38], [10.35, 4.95, 8.53], [7.06, 4.07, 2.46], [2.61, 9.77, 6.66], [5.19, 1.57, 7.57], [8.2, 10.25, 9.13], [7.4, 7.98, 4.13]]}}, "density": {"method": "The volume that VASP's r²SCAN+rVV10 gave after the learned potential's quench.", "known_error": "It was 4% from the measured density (root mean square) in 45 oxide glasses and dense films.", "g_per_cm3": 4.38}, "thermal_conductivity": {"method": "Calculated by the harmonic theory of Allen and Feldman, in r²SCAN+rVV10 without spin, by our plane-wave PAW DFT code. That relaxed the cell's atoms again at its volume, to 0.003 eV/Å, and found its force constants by perturbation theory, at 500 eV and Γ. They were interpolated to 4×4×4 wavevectors, with the long-ranged forces of the Born charges. A mode's diffusivity sums its couplings to the others by the heat flux, and we gave that sum's delta function a Gaussian's standard deviation of 1.1 meV, which is four spacings of the lower half of the modes. The modes have Bose–Einstein statistics, and the structure is frozen at every temperature. Anharmonicity, the long free paths of sound waves, any electrons' heat and a film's interfaces are left out.", "known_error": "It usually reads low, and it failed its check on films. For about 55 bulk oxide glasses at room temperature, it gave a median 0.8 of the measured value, and 0.65 to 1.1 for eight in ten. About a quarter of those were measured as diffusivities, which we multiplied by our own heat capacities. For 19 oxide and nitride films the median was 0.8 too, but that range was 0.5 to 1.6, and it predicted the changes between one laboratory's films no better than assuming none. In–Zn and In–Ga–Zn oxides read 0.45 to 0.75, and no oxide of Hf or Zr could be checked. Other temperatures are nearly unchecked, and the cold values can be much lower still, as Si₃N₄'s was at 100 K.", "at_300_k_w_per_m_k": 0.639, "along_x_y_and_z_at_300_k_w_per_m_k": [0.614, 0.644, 0.659], "by_temperature_w_per_m_k": {"100 K": 0.383, "150 K": 0.492, "200 K": 0.56, "250 K": 0.606, "300 K": 0.639, "400 K": 0.681, "500 K": 0.706, "600 K": 0.721}}, "dielectric_response": {"method": "Perturbation theory in r²SCAN+rVV10 by our DFT code, on a shifted 2×2×2 mesh, with the ions' part from the harmonic modes at Γ. One soft mode can dominate that part in a cell.", "known_error": "These weren't themselves checked against measurements. In 356 oxide cells both constants were a median 2% above those of a method in VASP, whose static constant erred by about 25% against measured oxides. That one was 1.6 to 1.8 times too high for five of nine films with much La or Zr, and only 0.4 to 0.6 of the four highest measured constants, those of Nb₂O₅, SrTa₂O₆, LaLuO₃ and a bismuth borate.", "electronic_dielectric_constant": 3.18, "static_dielectric_constant": 9.33, "mean_born_charges_e": {"Ge": 3.37, "O": -1.82, "Si": 3.23, "Zn": 2.15}}, "run_times": ["r²SCAN+rVV10 relaxation, perturbation theory with a field and Allen–Feldman sums in our DFT code (100 atoms): 547 s on 16 vCPUs (AMD EPYC)."]}